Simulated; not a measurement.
{"formula": "FrH5I2O6F4", "space_group": "P2_1/c", "property": "electric field gradients and quadrupole couplings", "method": {"name": "r²SCAN", "program": "dft", "known_error": "In our tests on 74 crystals, 83 quadrupole couplings of various elements lay typically 10% from the measured ones, and within 25% four times in five, though small ones can be far off."}, "notes": ["The gradients are for atoms at rest. Vzz is the tensor's principal value of largest size. A coupling is the size of eQVzz/h, for the isotope's tabulated quadrupole moment Q (Stone, IAEA, INDC(NDS)-0833, 2021). A site's number counts its element's sites in the structure's order.", "Spin–orbit coupling is left out, which can move the gradients at and beside I. In our tests it moved some heavy elements' by next to nothing, and Bi's in Bi₂Se₃ by over half.", "We haven't compared a gradient at Fr with measurement, so the known error doesn't cover it.", "Our tests had no ²H. Where water or a CH₃, NH₃ or NH₄ group turns, a measured coupling is an average, and can be far smaller.", "The remaining notes are on the crystal's structure and ground state.", "Nearly all the compounds of Fr from which the hull is built are copies of like elements' compounds, so a missing competing phase is likelier than usual.", "The gap in r²SCAN is typically 20 to 30% too narrow, by our tests.", "With spin–orbit coupling a gap in r²SCAN is usually too narrow, so it needn't be nearer the real one than the gap without."], "caution": "Some of these results are doubtful; see the notes after them.", "structure": {"cell": {"a": 4.51, "b": 8.022, "c": 14.061, "beta": 91.06}, "sites": [["Fr", "2a", 0, 0, 0], ["H", "2c", 0, 0, 0.5], ["H", "4e", 0.1697, 0.0725, 0.3931], ["H", "4e", 0.1868, 0.5754, 0.1048], ["I", "4e", 0.4854, 0.1841, 0.7069], ["O", "4e", 0.0041, 0.5957, 0.0663], ["O", "4e", 0.0951, 0.2117, 0.7056], ["O", "4e", 0.4856, 0.0292, 0.335], ["F", "4e", 0.4852, 0.0919, 0.8395], ["F", "4e", 0.4929, 0.7471, 0.4298]], "relaxed_in": "r²SCAN", "starting_structure": "a guess, made by putting other elements into another crystal's structure, with its cell estimated from like compounds, by learned potentials and a fit to DFT's volumes"}, "values": {"sites": {"Fr": {"Vzz_1e21_V_per_m2": 9.84, "asymmetry": 0.89}, "H1": {"Vzz_1e21_V_per_m2": -0.32, "asymmetry": 0.67, "isotope": "2H", "quadrupole_coupling_size_MHz": 0.022, "highest_NQR_line_MHz": 0.02}, "H2": {"Vzz_1e21_V_per_m2": 2.84, "asymmetry": 0.1, "isotope": "2H", "quadrupole_coupling_size_MHz": 0.196, "highest_NQR_line_MHz": 0.152}, "H3": {"Vzz_1e21_V_per_m2": 2.98, "asymmetry": 0.1, "isotope": "2H", "quadrupole_coupling_size_MHz": 0.206, "highest_NQR_line_MHz": 0.16}, "I": {"Vzz_1e21_V_per_m2": -68.0, "asymmetry": 0.79, "Vzz_axis": "at 47° to its shortest bond (to O)", "isotope": "127I", "quadrupole_coupling_size_MHz": 1131, "highest_NQR_line_MHz": 310}, "O1": {"Vzz_1e21_V_per_m2": -11.9, "asymmetry": 0.62, "isotope": "17O", "quadrupole_coupling_size_MHz": 7.37, "highest_NQR_line_MHz": 2.07}, "O2": {"Vzz_1e21_V_per_m2": 15.3, "asymmetry": 0.06, "isotope": "17O", "quadrupole_coupling_size_MHz": 9.48, "highest_NQR_line_MHz": 2.84}, "O3": {"Vzz_1e21_V_per_m2": 14.7, "asymmetry": 0.18, "isotope": "17O", "quadrupole_coupling_size_MHz": 9.09, "highest_NQR_line_MHz": 2.71}, "F1": {"Vzz_1e21_V_per_m2": 13.6, "asymmetry": 0.06}, "F2": {"Vzz_1e21_V_per_m2": 13.5, "asymmetry": 0.05}}}, "ground_state": {"method": "r²SCAN", "program": "dft", "energy_above_hull_meV_per_atom": 0, "magnetic_order": "none"}, "notes_on_the_results": {"notes": ["By Löwdin's projections, I's p orbital along the axis of Vzz holds 1.11 electrons, and the two across it 0.79 each on average. These counts move charge from anions to cations, so they compare only between sites with like neighbours, and to about 0.03 electron. In our tests such counts followed large changes of a gradient, but not always those of about 10%.", "Where the asymmetry is near 1, Vzz's sign and axis say little."]}, "run_times": {"this_property": ["r²SCAN single point with electric field gradients (36 atoms, 72 k-points): 28 s on 16 vCPUs (Intel Xeon).", "r²SCAN single point (36 atoms, 72 k-points): 34 s on 16 vCPUs (Intel Xeon).", "Together these used 17 vCPU-minutes."]}}